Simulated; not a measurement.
{"subject": "A step of wet etching: the B–O bond of B(OH)₂–OSi(OH)₃, attacked in water by HF with acetic acid, with 3 further water molecules", "context": "The cluster is a free molecule that stands for one site of borosilicate glass, with no lattice to hold it. The etchant is met in HF diluted with acetic acid. Clusters and etchants are crossed systematically, so this needn't be a workable etch, and one step's rate isn't a film's etch rate.", "cluster_smiles": "O[Si](O)(O)[O:2][B:1](O)O", "etchant_smiles": "[FH:3].CC(O)=O", "numbered_atoms": "1 is the centre, 2 leaves it, and 3 or an atom like it attacks. Protons on N, O, S and halogens are free to move, so the names are of the starting forms.", "total_charge": 0, "method": {"search": "A learned potential (OrbMol-v2), with a correction for the solvent that we fitted to DFT, searched at random for the complexes, intermediates and saddles, with protons passing directly or by way of the other molecules. It kept only paths on which the named etchant breaks the named bond, though a water may bind the centre too, and which leave the cluster's other bonds whole. So an attack by another of the molecules, on another bond or on a capping group may be faster. Most of that search ran on a quicker network that we taught to copy the potential, which then refined the lowest. All structures are closed shells, so no path by way of radicals, or of the solid's own electrons and holes, was searched.", "structures_and_vibrations": "B3LYP-D4 in PySCF, in a C-PCM continuum of water with SMD's radii (but at least 2 Å for metals), then converged the lowest candidates, followed each saddle downhill to both its ends by relaxations in short steps, and gave the vibrations, by differences of its forces. Its basis is def2-SVP on H to F, and def2-TZVP on heavier atoms without the main groups' f functions, with diffuse functions on N, chalcogens and halogens. Every structure, vibration and energy here is from DFT or beyond. ", "energies": "Final energies are single points by PySCF, in the def2-TZVPD basis with density fitting, in SMD's continuum of water at 25 °C, with SMD18's radii for Br and I and at least 2 Å for each metal. Elements past Kr have def2's scalar-relativistic core potentials, and there is no other relativity, no spin–orbit coupling and no counterpoise correction. The second continuum is C-PCM, with 1.2 times the van der Waals radii (1.32 Å for H, and at least 2.4 Å for metals) and no surface tensions. The values in a vacuum are on the same structures. There most ions with two or more negative charges don't bind their last electrons, which only the basis holds in. CCSD(T) is a composite estimate of its basis limit in a vacuum, with ωB97M-V's solvation energy added: Hartree–Fock in quadruple zeta, MP2's correlation extrapolated from triple and quadruple zeta (both by PySCF), and Psi4's DLPNO-CCSD(T) less its local MP2 in triple zeta, with its normal cut-offs, but for a tight one on pairs and looser ones on triples. The bases are jun-cc-pV(n+d)Z for H, B to F and Al to Cl, cc-pwCVnZ for the d block, and aug-cc-pwCVnZ less its highest diffuse shell for the heavier p block, with core potentials from Cu on. The d block's outer cores and the heavier p block's d shells are correlated, and other cores are frozen. On 14 small reactions of ours, the local approximation was 0.014 eV (0.6% of their mean size) from canonical CCSD(T) on average, and at most 0.04 eV (3%), and bound every complex a little too weakly.", "charges_and_bond_orders": "Charges, Wiberg's bond orders (both in intrinsic atomic orbitals) and frontier levels are ωB97M-V's in SMD. Atoms are numbered by their lines in that point's own structure, and angles are in degrees.", "free_energies": "A free energy adds to each method's energy the zero-point and thermal terms of a rigid rotor and harmonic oscillator, with Grimme's free-rotor entropy for soft modes, at 1 mol/L. Each state is the lowest arrangement that was found for it, with no symmetry number or entropy of conformers, so values are for one bond. Changes of conformer and of hydrogen bonds, the moves of protons away from an intermediate's centre or within the reactants' and products' complexes, and a metal's uptake of water are all taken to be fast.", "barriers_and_rates": "The barrier is the largest rise in free energy along the path, from the separate reactants, their complex, or any intermediate that is reached before that rise's top. B3LYP-D4, with estimated thermal terms, judges which minima off the path are so reached. But where such a minimum seemed deep enough to raise the barrier, and its way in lay within about 30 kJ/mol of that top, ωB97M-V at 25 °C settles it for all methods. Every method's barrier is along the path that is lowest by ωB97M-V, which needn't be its own lowest. Rates are Eyring's, with no tunnelling or recrossing. The continuum is that of pure water at 25 °C at every temperature, which is a rough stand-in for a hot or concentrated bath, and its own entropy is counted in the energy. Bringing molecules together costs a gas's entropy here, so a barrier from the separate reactants probably grows too fast with temperature, by roughly 15 kJ/mol in 100 K, and these rates give no reliable activation energy."}, "known_errors": "These calculations missed their check against measurements, in every method. On 31 measured rates of molecules in water, ωB97M-V's barriers are 13 kJ/mol (17%) off on average, which is over a hundredfold in rate. It orders 49 of 53 clearly different pairs of molecules' rates rightly, but its differences are about as far off as the measured ones are large. Against 19 etch rates of Si, Ge and their compounds, each taken as one site's barrier, it's 27 kJ/mol (30%) off, and orders only 16 of 21 clear pairs rightly, so it doesn't predict selectivities. Its 22 activation energies are 30 kJ/mol (51%) too low on average. No molecule tested an oxidation, fluoride's attack on Si, or any bond of Si or Ge but Si–O, and nothing tested HfO₂, ZrO₂, a low-k film or any III–V compound but AlN. For four reactions of fluoroborates, ωB97M-V's barriers are 16 kJ/mol (17%) off on average. In our own tests, three new searches in place of the one, with an earlier and less thorough way of following them up, moved 102 barriers by 4 kJ/mol (6%) on average, 13 of them by over 10, and by at most 26. Converging and vibrating the structures again in a triple-zeta basis on every atom moved 21 smaller cases' barriers by 1.2 kJ/mol (1.4%) on average, and by at most 4. The forces leave out the grid's response. Adding it, on a finer grid, moved 34 structures' free energies by 0.3 kJ/mol on average (0.4% of a typical barrier), and by at most 3.", "separate_reactants": {"about": "The zero of every level is the cluster alone at 1 mol/L, and the etchant together with its waters at 1 mol/L, each in the continuum. That leaves out the coming together of C₂H₄O₂ and HF from a dilute bath, whose free energy is +5 kJ/mol by ωB97M-V at 1 mol/L, from three waters round each.", "cluster": {"centre": "B2", "centre's_charge": 0.99, "centre's_neighbours": [{"atoms": "B2–O4", "group": "O(Si), which leaves", "length_ang": 1.375, "bond_order": 0.94, "charge": -0.89, "hydrogen_bonds_accepted": 0}, {"atoms": "B2–O1", "group": "OH", "length_ang": 1.367, "bond_order": 1.01, "charge": -0.75, "hydrogen_bonds_accepted": 0, "angle_from_the_leaving_atom": 121}, {"atoms": "B2–O3", "group": "OH", "length_ang": 1.369, "bond_order": 1.0, "charge": -0.75, "hydrogen_bonds_accepted": 0, "angle_from_the_leaving_atom": 119}], "highest_filled_eV": -11.565, "lowest_empty_eV": 0.49}, "etchant_with_its_waters": {"molecules": "C₂H₄O₂ + HF + 3 H₂O", "highest_filled_eV": -10.749}}, "mechanism": "associative: the centre takes a new group, and the bond breaks afterwards", "lowest_path_found": [{"point": "the reactants' complex", "molecules": "BSiH₅O₆ + C₂H₄O₂ + HF + 3 H₂O", "free_energy_at_25_C_kJ_per_mol": {"ωB97M-V": 12.5, "PBE0-D3(BJ)": 8.8, "r²SCAN-D4": 5.8, "LC-ωPBE-D3(BJ)": 14.5, "ωB97M-V in C-PCM": 19.4}, "energy_without_thermal_terms_by_ωB97M-V_kJ_per_mol": -52.6, "centre": "B6", "centre's_charge": 0.96, "centre's_neighbours": [{"atoms": "B6–O5", "group": "O(Si), which leaves", "length_ang": 1.376, "bond_order": 0.94, "charge": -0.88, "hydrogen_bonds_accepted": 0}, {"atoms": "B6–O7", "group": "OH", "length_ang": 1.372, "bond_order": 1.0, "charge": -0.74, "hydrogen_bonds_accepted": 0, "angle_from_the_leaving_atom": 119}, {"atoms": "B6–O8", "group": "OH", "length_ang": 1.364, "bond_order": 1.03, "charge": -0.75, "hydrogen_bonds_accepted": 0, "angle_from_the_leaving_atom": 121}]}, {"point": "saddle 1", "what": "Between the two ends of its descents, B6–F9 forms.", "unstable_mode_per_cm": "233i", "that_mode_mostly_changes": ["B6–F9"], "free_energy_at_25_C_kJ_per_mol": {"ωB97M-V": 40.4, "PBE0-D3(BJ)": 40.6, "r²SCAN-D4": 31.8, "LC-ωPBE-D3(BJ)": 43.1, "ωB97M-V in C-PCM": 45.4}, "energy_without_thermal_terms_by_ωB97M-V_kJ_per_mol": -30.0, "centre": "B6", "centre's_charge": 0.92, "centre's_neighbours": [{"atoms": "B6–O5", "group": "O(Si), which leaves", "length_ang": 1.406, "bond_order": 0.87, "charge": -0.89, "hydrogen_bonds_accepted": 0}, {"atoms": "B6–O7", "group": "OH", "length_ang": 1.393, "bond_order": 0.95, "charge": -0.77, "hydrogen_bonds_accepted": 0, "angle_from_the_leaving_atom": 121}, {"atoms": "B6–O8", "group": "OH", "length_ang": 1.401, "bond_order": 0.91, "charge": -0.72, "hydrogen_bonds_accepted": 1, "angle_from_the_leaving_atom": 114}, {"atoms": "B6–F9", "group": "F", "length_ang": 1.917, "bond_order": 0.28, "charge": -0.56, "hydrogen_bonds_accepted": 2, "angle_from_the_leaving_atom": 98}]}, {"point": "intermediate 1", "what": "an adduct", "molecules": "BSiH₅O₆F⁻ + C₂H₄O₂ + H₃O⁺ + 2 H₂O", "free_energy_at_25_C_kJ_per_mol": {"ωB97M-V": 20.8, "PBE0-D3(BJ)": 19.9, "r²SCAN-D4": 14.0, "LC-ωPBE-D3(BJ)": 20.5, "ωB97M-V in C-PCM": 28.9}, "energy_without_thermal_terms_by_ωB97M-V_kJ_per_mol": -49.7, "centre": "B6", "centre's_charge": 0.93, "centre's_neighbours": [{"atoms": "B6–O5", "group": "O(Si), which leaves", "length_ang": 1.442, "bond_order": 0.79, "charge": -0.9, "hydrogen_bonds_accepted": 0}, {"atoms": "B6–O7", "group": "OH", "length_ang": 1.439, "bond_order": 0.85, "charge": -0.81, "hydrogen_bonds_accepted": 0, "angle_from_the_leaving_atom": 110}, {"atoms": "B6–O8", "group": "OH", "length_ang": 1.476, "bond_order": 0.75, "charge": -0.74, "hydrogen_bonds_accepted": 1, "angle_from_the_leaving_atom": 108}, {"atoms": "B6–F9", "group": "F", "length_ang": 1.491, "bond_order": 0.61, "charge": -0.51, "hydrogen_bonds_accepted": 1, "angle_from_the_leaving_atom": 109}]}, {"point": "saddle 2", "what": "Between the two ends of its descents, H28 moves from O16 to O7.", "unstable_mode_per_cm": "641i", "that_mode_mostly_changes": ["O7–H28", "O16–H28"], "free_energy_at_25_C_kJ_per_mol": {"ωB97M-V": 20.7, "PBE0-D3(BJ)": 18.1, "r²SCAN-D4": 12.0, "LC-ωPBE-D3(BJ)": 20.3, "ωB97M-V in C-PCM": 26.3}, "energy_without_thermal_terms_by_ωB97M-V_kJ_per_mol": -47.2, "note": "By ωB97M-V, with the thermal terms, it lies under a neighbouring minimum, and so is no barrier from that side.", "centre": "B6", "centre's_charge": 0.93, "centre's_neighbours": [{"atoms": "B6–O5", "group": "O(Si), which leaves", "length_ang": 1.444, "bond_order": 0.81, "charge": -0.9, "hydrogen_bonds_accepted": 0}, {"atoms": "B6–O7", "group": "OH", "length_ang": 1.539, "bond_order": 0.62, "charge": -0.67, "hydrogen_bonds_accepted": 2, "angle_from_the_leaving_atom": 111}, {"atoms": "B6–O8", "group": "OH", "length_ang": 1.436, "bond_order": 0.84, "charge": -0.78, "hydrogen_bonds_accepted": 1, "angle_from_the_leaving_atom": 110}, {"atoms": "B6–F9", "group": "F", "length_ang": 1.43, "bond_order": 0.71, "charge": -0.52, "hydrogen_bonds_accepted": 0, "angle_from_the_leaving_atom": 111}], "other_changing_bonds": [{"atoms": "O7–H28", "length_ang": 1.226, "bond_order": 0.4}, {"atoms": "O16–H28", "length_ang": 1.198, "bond_order": 0.43}]}, {"point": "intermediate 2", "what": "an adduct", "molecules": "BSiH₆O₆F + C₂H₄O₂ + 3 H₂O", "free_energy_at_25_C_kJ_per_mol": {"ωB97M-V": 5.7, "PBE0-D3(BJ)": 5.1, "r²SCAN-D4": 1.5, "LC-ωPBE-D3(BJ)": 7.7, "ωB97M-V in C-PCM": 14.3}, "energy_without_thermal_terms_by_ωB97M-V_kJ_per_mol": -72.4, "centre": "B6", "centre's_charge": 0.98, "centre's_neighbours": [{"atoms": "B6–O5", "group": "O(Si), which leaves", "length_ang": 1.419, "bond_order": 0.84, "charge": -0.9, "hydrogen_bonds_accepted": 0}, {"atoms": "B6–O7", "group": "OH", "length_ang": 1.451, "bond_order": 0.79, "charge": -0.75, "hydrogen_bonds_accepted": 1, "angle_from_the_leaving_atom": 110}, {"atoms": "B6–O8", "group": "OH₂", "length_ang": 1.559, "bond_order": 0.59, "charge": -0.62, "hydrogen_bonds_accepted": 0, "angle_from_the_leaving_atom": 112}, {"atoms": "B6–F9", "group": "F", "length_ang": 1.414, "bond_order": 0.73, "charge": -0.51, "hydrogen_bonds_accepted": 0, "angle_from_the_leaving_atom": 112}]}, {"point": "saddle 3", "what": "Between the two ends of its descents, H28 moves from O13 to O5 and H29 moves from O8 to O12.", "unstable_mode_per_cm": "872i", "that_mode_mostly_changes": ["O8–H29", "O12–H29", "O13–H28"], "free_energy_at_25_C_kJ_per_mol": {"ωB97M-V": 24.7, "PBE0-D3(BJ)": 18.2, "r²SCAN-D4": 10.4, "LC-ωPBE-D3(BJ)": 21.5, "ωB97M-V in C-PCM": 30.1}, "energy_without_thermal_terms_by_ωB97M-V_kJ_per_mol": -31.8, "centre": "B6", "centre's_charge": 0.97, "centre's_neighbours": [{"atoms": "B6–O5", "group": "OH(Si), which leaves", "length_ang": 1.545, "bond_order": 0.61, "charge": -0.81, "hydrogen_bonds_accepted": 0}, {"atoms": "B6–O7", "group": "OH", "length_ang": 1.425, "bond_order": 0.87, "charge": -0.75, "hydrogen_bonds_accepted": 1, "angle_from_the_leaving_atom": 112}, {"atoms": "B6–O8", "group": "OH₂", "length_ang": 1.483, "bond_order": 0.72, "charge": -0.68, "hydrogen_bonds_accepted": 0, "angle_from_the_leaving_atom": 106}, {"atoms": "B6–F9", "group": "F", "length_ang": 1.401, "bond_order": 0.75, "charge": -0.5, "hydrogen_bonds_accepted": 0, "angle_from_the_leaving_atom": 106}], "other_changing_bonds": [{"atoms": "O5–H28", "length_ang": 1.138, "bond_order": 0.47}, {"atoms": "O8–H29", "length_ang": 1.211, "bond_order": 0.4}, {"atoms": "O12–H29", "length_ang": 1.211, "bond_order": 0.42}, {"atoms": "O13–H28", "length_ang": 1.289, "bond_order": 0.34}]}, {"point": "intermediate 3", "what": "an adduct", "molecules": "BSiH₆O₆F + C₂H₄O₂ + 3 H₂O", "free_energy_at_25_C_kJ_per_mol": {"ωB97M-V": 24.7, "PBE0-D3(BJ)": 24.5, "r²SCAN-D4": 20.3, "LC-ωPBE-D3(BJ)": 26.3, "ωB97M-V in C-PCM": 28.2}, "energy_without_thermal_terms_by_ωB97M-V_kJ_per_mol": -44.8, "centre": "B6", "centre's_charge": 0.97, "centre's_neighbours": [{"atoms": "B6–O5", "group": "OH(Si), which leaves", "length_ang": 1.61, "bond_order": 0.53, "charge": -0.77, "hydrogen_bonds_accepted": 0}, {"atoms": "B6–O7", "group": "OH", "length_ang": 1.426, "bond_order": 0.86, "charge": -0.75, "hydrogen_bonds_accepted": 1, "angle_from_the_leaving_atom": 108}, {"atoms": "B6–O8", "group": "OH", "length_ang": 1.437, "bond_order": 0.82, "charge": -0.75, "hydrogen_bonds_accepted": 1, "angle_from_the_leaving_atom": 106}, {"atoms": "B6–F9", "group": "F", "length_ang": 1.401, "bond_order": 0.74, "charge": -0.5, "hydrogen_bonds_accepted": 0, "angle_from_the_leaving_atom": 104}]}, {"point": "saddle 4", "what": "Between the two ends of its descents, B6–O5 breaks.", "unstable_mode_per_cm": "208i", "that_mode_mostly_changes": ["O5–B6"], "free_energy_at_25_C_kJ_per_mol": {"ωB97M-V": 33.3, "PBE0-D3(BJ)": 34.8, "r²SCAN-D4": 30.4, "LC-ωPBE-D3(BJ)": 40.4, "ωB97M-V in C-PCM": 34.1}, "energy_without_thermal_terms_by_ωB97M-V_kJ_per_mol": -39.0, "centre": "B6", "centre's_charge": 1.0, "centre's_neighbours": [{"atoms": "B6–O5", "group": "OH(Si), which leaves", "length_ang": 1.965, "bond_order": 0.28, "charge": -0.84, "hydrogen_bonds_accepted": 0}, {"atoms": "B6–O7", "group": "OH", "length_ang": 1.391, "bond_order": 0.94, "charge": -0.75, "hydrogen_bonds_accepted": 1, "angle_from_the_leaving_atom": 101}, {"atoms": "B6–O8", "group": "OH", "length_ang": 1.389, "bond_order": 0.92, "charge": -0.75, "hydrogen_bonds_accepted": 1, "angle_from_the_leaving_atom": 100}, {"atoms": "B6–F9", "group": "F", "length_ang": 1.37, "bond_order": 0.8, "charge": -0.47, "hydrogen_bonds_accepted": 0, "angle_from_the_leaving_atom": 97}]}, {"point": "the products' complex", "molecules": "SiH₄O₄ + BH₂O₂F + C₂H₄O₂ + 3 H₂O", "free_energy_at_25_C_kJ_per_mol": {"ωB97M-V": 15.1, "PBE0-D3(BJ)": 15.8, "r²SCAN-D4": 12.8, "LC-ωPBE-D3(BJ)": 22.9, "ωB97M-V in C-PCM": 18.7}, "energy_without_thermal_terms_by_ωB97M-V_kJ_per_mol": -54.5, "centre": "B6", "centre's_charge": 1.05, "centre's_neighbours": [{"atoms": "B6–O5", "group": "OH(Si), which leaves", "length_ang": 3.047, "bond_order": 0, "charge": -0.92, "hydrogen_bonds_accepted": 0}, {"atoms": "B6–O7", "group": "OH", "length_ang": 1.347, "bond_order": 1.07, "charge": -0.76, "hydrogen_bonds_accepted": 0}, {"atoms": "B6–O8", "group": "OH", "length_ang": 1.36, "bond_order": 0.99, "charge": -0.74, "hydrogen_bonds_accepted": 1}, {"atoms": "B6–F9", "group": "F", "length_ang": 1.359, "bond_order": 0.82, "charge": -0.46, "hydrogen_bonds_accepted": 0}], "imaginary_modes_counted_as_real_per_cm": ["25i"]}], "barrier": {"at_25_C_kJ_per_mol": {"ωB97M-V": 40.4, "PBE0-D3(BJ)": 40.6, "r²SCAN-D4": 31.8, "LC-ωPBE-D3(BJ)": 43.1, "ωB97M-V in C-PCM": 45.4}, "range_over_the_methods_kJ_per_mol": 13.6, "that_range_as_percent_of_ωB97M-V's_barrier": 34, "by_ωB97M-V_it_runs": "from the separate reactants to saddle 1", "its_parts_by_ωB97M-V_kJ_per_mol": {"energy_in_a_vacuum": -47.2, "the_continuum": 17.2, "zero_point_energy": 9.7, "thermal_enthalpy": -3.0, "minus_T_times_entropy": 63.7}, "the_same_rise_by_the_structures'_B3LYP-D4_kJ_per_mol": 32.6}, "rates": [{"celsius": 25, "barrier_by_ωB97M-V_kJ_per_mol": 40.4, "log10_of_the_rate_per_second_with_1_mol_per_L_of_etchant_with_its_parts_together": {"ωB97M-V": 5.7, "PBE0-D3(BJ)": 5.7, "r²SCAN-D4": 7.2, "LC-ωPBE-D3(BJ)": 5.2, "ωB97M-V in C-PCM": 4.8}}, {"celsius": 80, "barrier_by_ωB97M-V_kJ_per_mol": 52.3, "log10_of_the_rate_per_second_with_1_mol_per_L_of_etchant_with_its_parts_together": {"ωB97M-V": 5.1, "PBE0-D3(BJ)": 5.1, "r²SCAN-D4": 6.4, "LC-ωPBE-D3(BJ)": 4.7, "ωB97M-V in C-PCM": 4.4}}], "net_reaction": {"about": "That bond's reaction with the neutral reagent, between separate molecules in the continuum with no explicit water, each at 1 mol/L but for water, which is pure. Against eight measured equilibria, ωB97M-V's net reactions are 28 kJ/mol (109%) too favourable for the four in which HF replaces a borate's OH, and 6 (47%) off on average for the rest. Against the NBS tables (Wagman et al., J. Phys. Chem. Ref. Data 11, Suppl. 2, 1982), ωB97M-V in SMD hydrates a lone HF 14 kJ/mol (43%) too weakly, and a water 4 kJ/mol (16%) too strongly, which by itself makes the side with HF too high.", "smiles": "F + OB(O)O[Si](O)(O)O >> OB(O)F + O[Si](O)(O)O", "free_energy_at_25_C_kJ_per_mol": {"ωB97M-V": -24.8, "PBE0-D3(BJ)": -24.6, "r²SCAN-D4": -27.4, "LC-ωPBE-D3(BJ)": -23.5, "CCSD(T)": -23.3, "ωB97M-V in C-PCM": -20.8}, "energy_without_thermal_terms_by_ωB97M-V_kJ_per_mol": -15.8}, "other_saddles_or_held_points": {"about": "These are the structures' own B3LYP-D4 energies, with no thermal terms, above the reactants' complex. None is on the paths above.", "list": [{"between": ["intermediate 3", "intermediate 1"], "is_a_saddle": true, "energy_kJ_per_mol": 17.2, "changing_bonds_ang": ["O–H 1.16", "O–H 1.26"]}, {"between": ["the reactants' complex", "intermediate 2"], "is_a_saddle": true, "energy_kJ_per_mol": 35.2, "changing_bonds_ang": ["B–F 1.92", "O–H 1.46", "O–H 1.05", "O–H 1.08", "O–H 1.41"]}]}, "starts_in_the_search": 9015, "series": ["B–OSi(OH)₃, with OH or F on the centre, in which what changes is the number of F groups on the centre", "B(OH)₂ bound to a bridge, in which what changes is the group that leaves", "B(OH)₂–OSi(OH)₃ with each etchant"], "structures_ang": {"the separate cluster": ["O 2.422 1.452 0.560", "B 1.533 0.458 0.258", "O 1.956 -0.838 0.142", "O 0.203 0.745 0.060", "Si -1.135 -0.137 -0.262", "O -1.400 -1.011 1.094", "O -0.992 -1.056 -1.603", "O -2.360 0.864 -0.652", "H 2.009 2.328 0.617", "H 2.907 -0.954 0.293", "H -2.158 -1.614 1.121", "H -0.351 -1.783 -1.606", "H -2.633 1.546 -0.021"], "the reactants' complex": ["O 3.558 -0.021 -0.387", "Si 2.180 -0.224 0.471", "O 1.625 -1.718 0.126", "O 2.486 -0.108 2.063", "O 1.028 0.862 0.046", "B 0.911 2.232 0.086", "O 2.050 2.986 0.222", "O -0.310 2.832 -0.013", "F 0.442 0.967 3.391", "C -2.241 0.587 -2.435", "C -2.077 0.029 -1.056", "O -2.137 0.722 -0.039", "O -1.825 -1.266 -1.026", "O 0.625 -2.175 -2.297", "O -1.485 -0.081 2.483", "O -0.834 -2.339 1.177", "H 4.005 0.838 -0.344", "H 1.335 -1.902 -0.814", "H 1.775 0.275 2.630", "H 1.879 3.940 0.255", "H -1.740 0.304 1.608", "H -1.235 -1.005 2.234", "H -2.781 1.540 -2.401", "H -1.230 0.765 -2.840", "H -2.746 -0.132 -3.093", "H -0.281 -1.861 -2.113", "H 0.962 -1.582 -2.986", "H -1.573 -1.622 -0.116", "H -1.045 2.184 -0.056", "H -0.427 0.512 2.974", "H -1.005 -3.278 1.346", "H 0.112 -2.262 0.904"], "saddle 1": ["O 1.968 -2.380 1.926", "Si 0.757 -1.608 1.151", "O -0.673 -2.420 1.138", "O 1.335 -1.426 -0.364", "O 0.425 -0.216 1.914", "B -0.726 0.591 1.934", "O -1.994 0.023 2.028", "O -0.539 1.834 2.553", "F -0.726 1.091 0.083", "C -2.617 -1.683 -3.280", "C -1.648 -1.046 -2.330", "O -2.204 -0.209 -1.482", "O -0.438 -1.286 -2.341", "O 3.136 0.543 -0.911", "O 1.696 3.241 1.904", "O 1.356 2.327 -0.464", "H 1.919 -2.474 2.890", "H -0.768 -3.229 0.614", "H 0.667 -1.290 -1.089", "H -1.998 -0.895 1.709", "H -1.367 2.321 2.676", "H 0.876 2.808 2.255", "H -3.146 -0.900 -3.845", "H -2.097 -2.360 -3.967", "H -3.374 -2.239 -2.704", "H 3.424 0.494 -1.835", "H 2.582 -0.263 -0.759", "H 0.490 1.798 -0.299", "H -1.539 0.257 -0.872", "H 1.551 4.195 1.998", "H 1.573 2.758 0.443", "H 2.097 1.645 -0.674"], "intermediate 1": ["O 2.040 -1.434 1.605", "Si 0.677 -1.226 0.702", "O -0.135 -2.634 0.477", "O 1.142 -0.755 -0.796", "O -0.168 -0.142 1.523", "B -1.160 0.871 1.259", "O -2.446 0.455 1.754", "O -0.668 2.140 1.830", "F -1.258 1.084 -0.214", "C -2.706 -2.039 -3.621", "C -1.860 -1.215 -2.699", "O -2.558 -0.557 -1.788", "O -0.634 -1.153 -2.771", "O 3.045 0.830 2.814", "O 1.770 2.574 1.400", "O 2.153 1.777 -1.017", "H 2.694 -2.090 1.318", "H -0.668 -2.984 1.208", "H 0.473 -0.836 -1.525", "H -3.113 1.149 1.658", "H -1.259 2.887 1.659", "H 0.747 2.429 1.572", "H -3.444 -1.393 -4.120", "H -2.081 -2.547 -4.365", "H -3.266 -2.781 -3.030", "H 2.791 0.835 3.750", "H 2.727 -0.034 2.459", "H 3.091 1.730 -1.259", "H -1.988 0.014 -1.205", "H 2.274 1.912 1.995", "H 1.952 2.290 0.432", "H 1.835 0.840 -1.002"], "saddle 2": ["O 3.260 -0.108 -1.051", "Si 2.893 -1.356 -0.026", "O 4.272 -1.693 0.786", "O 2.460 -2.699 -0.848", "O 1.745 -0.800 0.947", "B 0.320 -0.568 0.993", "O -0.224 -0.190 -0.396", "O 0.032 0.509 1.898", "F -0.376 -1.768 1.341", "C -4.786 1.353 0.596", "C -3.334 0.994 0.709", "O -2.803 0.579 -0.431", "O -2.692 1.070 1.753", "O -0.032 -2.388 -1.983", "O 1.117 2.832 1.033", "O 1.157 1.591 -1.277", "H 3.878 -0.267 -1.781", "H 4.290 -2.460 1.377", "H 1.581 -2.690 -1.295", "H -0.230 -0.964 -1.018", "H -0.930 0.708 1.896", "H 1.984 2.977 1.443", "H -5.356 0.464 0.283", "H -5.167 1.723 1.555", "H -4.917 2.118 -0.185", "H -0.692 -3.077 -1.803", "H -0.054 -2.255 -2.944", "H 0.428 0.721 -0.893", "H -1.839 0.326 -0.336", "H 0.757 2.004 1.454", "H 1.227 2.189 -0.466", "H 2.029 1.123 -1.331"], "intermediate 2": ["O 3.604 -1.031 -0.076", "Si 2.128 -0.782 0.593", "O 1.061 -1.683 -0.266", "O 2.155 -1.357 2.124", "O 1.768 0.785 0.532", "B 0.957 1.873 0.949", "O 0.559 2.657 -0.205", "O -0.367 1.400 1.623", "F 1.592 2.655 1.942", "C -2.604 -0.204 -2.388", "C -1.830 0.620 -1.409", "O -2.075 0.615 -0.196", "O -0.842 1.316 -1.929", "O 0.867 -0.886 -2.834", "O -0.326 -0.739 3.110", "O -1.439 -1.978 0.989", "H 4.337 -0.461 0.199", "H 0.956 -1.435 -1.224", "H 1.345 -1.199 2.661", "H 0.095 3.471 0.043", "H -0.315 0.653 2.302", "H -0.748 -0.788 3.981", "H -2.666 0.295 -3.364", "H -2.060 -1.154 -2.525", "H -3.602 -0.427 -1.993", "H 0.425 -0.020 -2.758", "H 1.753 -0.687 -3.174", "H -0.312 1.850 -1.234", "H -1.054 1.125 0.937", "H -0.863 -1.293 2.481", "H -1.915 -1.215 0.613", "H -0.586 -1.975 0.498"], "saddle 3": ["O 3.090 -0.213 0.963", "Si 1.561 -0.747 0.998", "O 1.473 -2.219 0.333", "O 1.008 -0.779 2.527", "O 0.562 0.267 0.097", "B -0.024 1.648 0.467", "O 0.615 2.204 1.613", "O -1.482 1.437 0.637", "F 0.175 2.469 -0.650", "C -2.554 -1.020 -3.182", "C -1.886 -0.398 -1.994", "O -2.563 0.394 -1.263", "O -0.662 -0.660 -1.783", "O 1.306 -2.530 -2.323", "O -1.690 -0.281 2.733", "O 3.343 2.360 1.700", "H 3.279 0.726 1.234", "H 1.519 -2.348 -0.654", "H 0.035 -0.688 2.670", "H 0.315 1.832 2.455", "H -1.667 0.853 1.418", "H -1.972 0.096 3.583", "H -2.163 -2.032 -3.355", "H -3.644 -1.035 -3.060", "H -2.307 -0.406 -4.065", "H 0.562 -1.895 -2.395", "H 2.023 -2.145 -2.850", "H -0.019 -0.169 -0.779", "H -2.009 0.913 -0.319", "H -2.279 -1.038 2.583", "H 3.691 2.929 0.996", "H 2.362 2.474 1.665"], "intermediate 3": ["O 3.119 -0.225 1.010", "Si 1.594 -0.763 1.045", "O 1.495 -2.230 0.374", "O 1.024 -0.777 2.564", "O 0.603 0.263 0.128", "B -0.026 1.699 0.492", "O 0.660 2.213 1.632", "O -1.442 1.486 0.621", "F 0.248 2.482 -0.636", "C -2.610 -1.036 -3.273", "C -1.910 -0.426 -2.101", "O -2.627 0.409 -1.399", "O -0.726 -0.687 -1.828", "O 1.286 -2.532 -2.270", "O -1.652 -0.276 2.773", "O 3.374 2.340 1.743", "H 3.309 0.715 1.284", "H 1.522 -2.354 -0.615", "H 0.050 -0.673 2.700", "H 0.292 1.913 2.476", "H -1.642 0.907 1.391", "H -1.923 0.108 3.623", "H -1.995 -1.822 -3.727", "H -3.584 -1.440 -2.958", "H -2.806 -0.244 -4.014", "H 0.535 -1.906 -2.358", "H 1.999 -2.152 -2.807", "H 0.074 -0.141 -0.655", "H -2.123 0.825 -0.603", "H -2.238 -1.039 2.643", "H 3.728 2.906 1.040", "H 2.393 2.456 1.703"], "saddle 4": ["O 3.348 0.656 1.356", "Si 2.120 -0.162 0.670", "O 2.754 -1.306 -0.296", "O 1.148 -0.820 1.812", "O 1.252 0.946 -0.207", "B 0.642 2.686 0.473", "O 1.501 2.869 1.553", "O -0.713 2.424 0.635", "F 0.961 3.417 -0.641", "C -2.812 -0.392 -2.693", "C -1.817 0.275 -1.796", "O -2.261 1.350 -1.189", "O -0.662 -0.143 -1.645", "O 0.636 -2.572 -1.495", "O 0.052 -3.155 1.141", "O -0.994 0.719 2.677", "H 3.126 1.578 1.587", "H 2.110 -1.862 -0.800", "H 0.722 -1.706 1.617", "H 1.100 2.635 2.403", "H -0.894 1.860 1.437", "H -0.903 -3.178 1.306", "H -3.061 0.294 -3.518", "H -2.402 -1.325 -3.096", "H -3.740 -0.588 -2.136", "H 0.071 -1.812 -1.760", "H 0.679 -3.164 -2.261", "H 0.504 0.582 -0.766", "H -1.590 1.755 -0.546", "H 0.145 -3.097 0.161", "H -0.218 0.149 2.464", "H -0.806 1.088 3.553"], "the products' complex": ["O 2.822 -1.591 0.010", "Si 1.761 -0.603 0.753", "O 0.512 -1.527 1.266", "O 2.510 0.162 2.009", "O 1.266 0.640 -0.179", "B -1.063 2.556 0.252", "O -0.281 3.182 1.153", "O -1.745 1.387 0.389", "F -1.227 3.181 -0.944", "C -1.808 -1.666 -3.425", "C -1.365 -0.694 -2.375", "O -2.338 -0.246 -1.610", "O -0.191 -0.343 -2.231", "O 1.961 -2.126 -2.508", "O -1.312 0.019 2.619", "O 0.616 1.780 3.295", "H 2.590 -1.849 -0.922", "H -0.205 -1.074 1.771", "H 3.008 -0.371 2.647", "H -0.034 2.677 1.968", "H -1.630 0.896 1.250", "H -0.720 0.630 3.119", "H -2.199 -2.569 -2.930", "H -2.631 -1.229 -4.010", "H -0.972 -1.932 -4.080", "H 1.199 -1.511 -2.584", "H 2.583 -1.841 -3.196", "H 0.646 0.403 -0.908", "H -2.021 0.383 -0.893", "H -2.023 -0.251 3.220", "H 0.887 2.238 4.105", "H 1.405 1.290 2.969"]}, "run_times": ["search by a learned potential (OrbMol-v2) plus a model of solvation (32 atoms): 810 s on 32 vCPUs (AMD EPYC).", "convergence of saddles, with the descents to their ends, by B3LYP-D4 in C-PCM water, in PySCF, 6 runs (32 atoms): 754 to 1,259 s each on 16 vCPUs (AMD EPYC).", "relaxation of the lowest candidates by B3LYP-D4 in C-PCM water, in PySCF, 6 runs (32 atoms): 50 to 651 s each on 16 vCPUs (AMD EPYC, Intel Xeon).", "vibrations by B3LYP-D4 in C-PCM water, in PySCF, 9 runs (32 atoms): 822 to 1,482 s each on 32 vCPUs (AMD EPYC, Intel Xeon).", "def2-TZVPD single points in PySCF, in four functionals in SMD water, and in ωB97M-V also in C-PCM and a vacuum, 10 runs (32 atoms): 913 to 1,448 s each on 8 vCPUs (AMD EPYC).", "search by a learned potential (OrbMol-v2) plus a model of solvation, 2 runs (13 to 19 atoms): 172 to 799 s each on 16 vCPUs (AMD EPYC).", "relaxation of the lowest candidates by B3LYP-D4 in C-PCM water, in PySCF, 5 runs (2 to 19 atoms): 12 to 233 s each on 4 vCPUs (AMD EPYC, Intel Xeon).", "vibrations by B3LYP-D4 in C-PCM water, in PySCF, 2 runs (13 to 19 atoms): 165 to 214 s each on 16 vCPUs (AMD EPYC).", "search by a learned potential (OrbMol-v2) plus a model of solvation, 3 runs (2 to 9 atoms): 11 to 208 s each on 4 vCPUs (AMD EPYC).", "vibrations by B3LYP-D4 in C-PCM water, in PySCF, 3 runs (2 to 9 atoms): 7 to 62 s each on 4 vCPUs (AMD EPYC).", "def2-TZVPD single points in PySCF, in four functionals in SMD water, and in ωB97M-V also in C-PCM and a vacuum, 5 runs (2 to 19 atoms): 11 to 358 s each on 4 vCPUs (AMD EPYC, Intel Xeon)."]}